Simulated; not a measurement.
{"formula": "K4SrCl6", "space_group": "R-3c", "property": "effective masses", "method": {"name": "r²SCAN+rVV10 without spin–orbit coupling or phonons, as the bare bands' conductivity masses, averaged over each edge's carriers at 300 K", "program": "The DFT code and BoltzTraP2 26.3.1", "known_error": "We have no test on bands as narrow as its holes', whose masses depend strongly on the functional, and whose real carriers often hop as small polarons, while in our tests the electrons' masses of 12 semiconductors were 8% off HSE06's."}, "notes": ["A carrier's mass is the harmonic mean over directions.", "The distance to the next band is the least at one k-point, among the states within 0.1 eV of the edge.", "Coordinates of k are in the reciprocal axes of the conventional cell.", "The remaining notes are on the crystal's structure and ground state.", "The gap of a halide in r²SCAN+rVV10 is typically 25 to 35% too narrow, by our tests."], "values": {"electron_mass_mₑ": 0.46, "electron_masses_by_direction_mₑ": {"in the ab plane": 0.47, "along c": 0.44}, "electron_density_of_states_mass_mₑ": 0.45, "effective_density_of_conduction_states_at_300_K_per_cm3": 7.6e+18, "conduction_bottom_at": "Γ", "distance_to_the_next_conduction_band_eV": 1.14, "hole_mass_mₑ": 12, "hole_masses_by_direction_mₑ": {"in the ab plane": 8.8, "along c": 37}, "hole_density_of_states_mass_mₑ": 19, "effective_density_of_valence_states_at_300_K_per_cm3": 2.1e+21, "valence_top_at": "near k = (0.04, 0.47, 0.36)", "distance_to_the_next_valence_band_eV": 0.0}, "structure": {"cell": {"a": 12.314, "c": 15.117}, "sites": [["K", "6a", 0, 0, 0.25], ["K", "18e", 0.3747, 0, 0.25], ["Sr", "6b", 0, 0, 0], ["Cl", "36f", 0.0315, 0.1995, 0.3903]], "relaxed_in": "r²SCAN+rVV10", "starting_structure": "a calculated one from the Alexandria database"}, "ground_state": {"method": "r²SCAN+rVV10", "program": "dft", "energy_above_hull_meV_per_atom": 45, "magnetic_order": "none"}, "run_times": {"this_property": ["r²SCAN+rVV10 single point with band energies, 5 runs (22 atoms, 3×3×3 k-mesh): from 9 s (bands at 16 k-points) to 51 s (bands at 320 k-points) on 16 vCPUs, summing to 2.6 min.", "r²SCAN+rVV10 single point with band energies (22 atoms, 3×3×3 k-mesh, bands at 1 k-point): 17 s on 4 vCPUs (Intel Xeon).", "BoltzTraP2, band interpolation and Boltzmann transport (22 atoms, 15 bands, 311 irreducible k-points): 4 s on 4 vCPUs (AMD EPYC).", "Together these used 44 vCPU-minutes."]}}